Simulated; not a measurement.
{"formula": "AgCuGa2Se4", "space_group": "I-4", "property": "relaxed structure and formation energy", "method": {"name": "r²SCAN", "program": "dft", "known_error": "On compounds other than oxides and halides in our tests, it missed measured formation enthalpies by 0.06 eV per atom and volumes by 1.6% on average. Its competing phases and elements may have used any of our builds. Put on one zero, their energies agreed within 0.13 meV per atom in nine of ten, but about one magnetic run in fifty ended in another state."}, "notes": ["A learned potential took the relaxation's first steps, and DFT finished it. No distortion of lower symmetry was looked for, except any that an order of spins or orbitals brings, so the crystal may be unstable against one.", "The hull is built from a list of measured and predicted phases of these elements, in the same method. Most of those were relaxed by a learned potential and then loosely by DFT, which in a few left the potential's cell as it was.", "In our tests the cohesive energies of 22 transition metals missed by 0.4 eV per atom on average, and a compound carries its elements' errors in proportion.", "A label such as Ga1 counts that element's sites, in the structure's order.", "The formation energy is relative to fcc Ag, fcc Cu, α-Ga and trigonal Se.", "Our list of phases has no other structure of this formula, so none was compared.", "The relaxed crystal is itself among the listed phases, one from the Materials Project.", "r²SCAN puts Cu's and Ag's filled d levels too high, so such a compound's gap is typically 0.6 to 1.1 eV too narrow, and can close."], "caution": "Some of these results are doubtful; see the notes after them.", "structure": {"cell": {"a": 5.785, "c": 11.144}, "sites": [["Ag", "2a", 0, 0, 0], ["Cu", "2c", 0, 0.5, 0.25], ["Ga", "2b", 0, 0, 0.5], ["Ga", "2d", 0, 0.5, 0.75], ["Se", "8g", 0.2352, 0.2361, 0.3682]], "relaxed_in": "r²SCAN", "before_relaxation": {"source": "a calculated one from the Materials Project", "space_group": "I-4", "cell": {"a": 5.839, "c": 11.249}, "sites": [["Ag", "2a", 0, 0, 0], ["Cu", "2c", 0, 0.5, 0.25], ["Ga", "2b", 0, 0, 0.5], ["Ga", "2d", 0, 0.5, 0.75], ["Se", "8g", 0.2356, 0.2371, 0.3683]]}}, "values": {"formation_energy_eV_per_atom": -0.547, "energy_above_hull_meV_per_atom": 11, "cohesive_energy_eV_per_atom": 3.37, "band_gap_eV": 0.58, "gap_is_direct": true, "least_direct_gap_eV": 0.58, "density_g_per_cm3": 5.58, "volume_Å3_per_atom": 23.31, "magnetic_order": "none", "dimensions_of_bonding": 3, "is_polar": false, "nearest_neighbours_Å": {"Ga–Se": 2.42, "Cu–Se": 2.43, "Ag–Se": 2.61}, "neighbours": {"Ag": "4 Se at 2.61 Å [AgSe₄ tetrahedron]", "Cu": "4 Se at 2.43 Å [CuSe₄ tetrahedron, angles 107 to 114°]", "Ga1": "4 Se at 2.42 Å [GaSe₄ tetrahedron, angles 105 to 112°]", "Ga2": "4 Se at 2.44 Å [GaSe₄ tetrahedron, angles 107 to 115°]", "Se": "2 Ga at 2.42 and 2.44 Å, 1 Cu at 2.43 Å and 1 Ag at 2.61 Å"}, "lowest_mixture_of_other_formulas": [{"formula": "AgGaSe2", "space_group": "I-42d", "share_of_atoms": 0.5, "formation_energy_eV_per_atom": -0.542, "structure_is_from": "the Materials Project"}, {"formula": "CuGaSe2", "space_group": "I-42d", "share_of_atoms": 0.5, "formation_energy_eV_per_atom": -0.575, "structure_is_from": "the Materials Project"}], "energy_above_that_mixture_meV_per_atom": 11}, "notes_on_the_results": {"notes": ["With a gap as narrow as this crystal's, r²SCAN can put the wrong valley lowest, as it does in Ge.", "Through its 4 Se, Ag shares corners with 4 Cu and 8 Ga. Through its 4 Se, Cu shares corners with 4 Ag and 8 Ga. Through its 4 Se, each Ga shares corners with 4 Ag, 4 Cu and 4 Ga (Ga–Se–Ga 111°).", "No moments survive from a start with parallel spins.", "The band gap is direct, at Γ."]}, "run_times": {"relaxation_and_ground_state": ["The learned potential PET-MAD, first guess at the structure, which DFT may not use (8 atoms): 10 s on 4 vCPUs (AMD EPYC).", "r²SCAN single point, 3 runs (8 atoms): from 9 s (200 k-points) to 24 s (4×4×4 k-mesh, spin-polarised) on 4 vCPUs, summing to 46 s.", "r²SCAN relaxation (8 atoms, 5×5×5 k-mesh, 4 steps): 26 s on 4 vCPUs (Intel Xeon Platinum 8488C).", "r²SCAN single point with band energies, 2 runs (8 atoms, 128 k-points): 8 s (bands at 3 k-points) and 47 s (bands at 97 k-points) on 4 vCPUs.", "Together these used 9.1 vCPU-minutes."]}}